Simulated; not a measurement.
{"material": "amorphous Sr₀.₇Ga₀.₃O₁.₁₅ on GaN", "family": "amorphous insulators on GaN and silicon carbide", "design": {"channel": "GaN", "host": "Sr", "guest": "Ga", "share": 0.3, "nitrogen": 0}, "what": "one periodic stack of amorphous Sr₀.₇Ga₀.₃O₁.₁₅ and GaN(0001), with two interfaces", "formula": "Ga136Sr37H18N120O70", "method": "Quenched from the melt with the learned potential PET-MAD, and partly relaxed in r²SCAN with the channel's inner planes held. The barriers use this stack's line-up, HSE06 edges for the channel, and dielectric-dependent PBE0 edges for the vibrating glass. The channel is two mirrored halves, whose backs are capped with hydrogen and face each other across a gap.", "check_against_measurements": {"summary": "Barriers for holes were compared with 18 photoemission values from three groups, mostly of simple oxides on GaN. A change of insulator within one group's values was 0.63 eV off, against 1.03 eV for predicting no change, but among the metal oxides alone it was hardly better than predicting no change. Barriers for electrons failed the same check (1.6 eV off, no better than no change), and oxynitrides, the interface's own dipole and the other properties are unchecked.", "properties": {"barrier for holes": {"bar": "missed, with an error in a change of 0.63 eV, where 0.5 was allowed and predicting no change gives 1.03", "least_change_taken_as_resolved": "0.65 eV"}}, "failed": {"barrier for electrons": "an error in a change of 1.63 eV, against a bar of 0.50 and 1.60 for predicting no change"}}, "known_limit": "Against 12 measured cases on GaN and SiC, ten of this method's conduction edges were within about 0.8 eV, as often high as low. MgO's was about 3 eV too low, and that of an oxide of Al and Ti 1.5 eV too high. So a change in the barrier for electrons between insulators was no better than predicting none.", "caveats": ["By our own rule, a cell is partly crystallised if its cations' strongest Bragg peak is over half a perfect crystal's. Glassy ones have 0.15 to 0.4 of it, and some lie between.", "The hybrid's gaps of these glasses can miss those of real films by about 2 eV either way. Silica's is 9.9 eV against a measured 8.9 (Afanas'ev and Stesmans, 2000), and MgO's barriers on GaN are 2.3 eV for holes and 0.1 for electrons, against a measured 1.2 and 2.8 (Supardan and colleagues, 2019)."], "quench_ps": 13.8, "partly_crystallised": false, "strongest_bragg_peak_of_the_cations": 0.273, "barriers_ev": {"electrons": 1.237, "holes": 0.607}, "r2scan_gap_at_one_k_point_ev": 1.887, "largest_force_left_ev_angstrom": 0.506, "structure_from_learned_potential": {"lattice_angstrom": [[9.567, 5.524, 0.0], [-9.567, 5.524, 0.0], [0.0, 0.0, 50.803]], "sites_fractional": [["Ga", 0.9977, 0.5045, 0.5542], ["Ga", 0.1689, 0.8365, 0.5532], ["Ga", 0.9983, 0.0145, 0.5469], ["Ga", 0.1493, 0.3127, 0.551], ["Ga", 0.3233, 0.6567, 0.5535], ["Ga", 0.3388, 0.1661, 0.5539], ["Ga", 0.4986, 0.4994, 0.5542], ["Ga", 0.6567, 0.8417, 0.5504], ["Ga", 0.5188, 0.9934, 0.552], ["Ga", 0.6682, 0.3372, 0.5548], ["Ga", 0.8294, 0.6858, 0.554], ["Ga", 0.8433, 0.1615, 0.5476], ["N", 0.1624, 0.666, 0.5403], ["N", 0.3468, 0.0021, 0.5418], ["N", 0.1773, 0.1661, 0.5376], ["N", 0.3232, 0.4874, 0.5419], ["N", 0.483, 0.818, 0.5373], ["N", 0.5026, 0.3348, 0.5405], ["N", 0.6574, 0.6707, 0.54], ["N", 0.8247, 0.9919, 0.5357], ["N", 0.6755, 0.1717, 0.5408], ["N", 0.8321, 0.5108, 0.5424], ["N", 0.0022, 0.8434, 0.5399], ["N", 0.9987, 0.3395, 0.5385], ["Ga", 0.1665, 0.6665, 0.5018], ["Ga", 0.3351, 0.0004, 0.5023], ["Ga", 0.1697, 0.1676, 0.4999], ["Ga", 0.333, 0.499, 0.5022], ["Ga", 0.4973, 0.8311, 0.5001], ["Ga", 0.5002, 0.3336, 0.502], ["Ga", 0.6653, 0.6667, 0.5016], ["Ga", 0.8316, 0.9981, 0.4984], ["Ga", 0.6667, 0.168, 0.5013], ["Ga", 0.8332, 0.5016, 0.5027], ["Ga", 0.0003, 0.8332, 0.5013], ["Ga", 0.0009, 0.3359, 0.5003], ["N", 0.0, 0.5, 0.4886], ["N", 0.1667, 0.8333, 0.4886], ["N", 0.0, 0.0, 0.4886], ["N", 0.1667, 0.3333, 0.4886], ["N", 0.3333, 0.6667, 0.4886], ["N", 0.3333, 0.1667, 0.4886], ["N", 0.5, 0.5, 0.4886], ["N", 0.6667, 0.8333, 0.4886], ["N", 0.5, 0.0, 0.4886], ["N", 0.6667, 0.3333, 0.4886], ["N", 0.8333, 0.6667, 0.4886], ["N", 0.8333, 0.1667, 0.4886], ["Ga", 0.0, 0.5, 0.45], ["Ga", 0.1667, 0.8333, 0.45], ["Ga", 0.0, 0.0, 0.45], ["Ga", 0.1667, 0.3333, 0.45], ["Ga", 0.3333, 0.6667, 0.45], ["Ga", 0.3333, 0.1667, 0.45], ["Ga", 0.5, 0.5, 0.45], ["Ga", 0.6667, 0.8333, 0.45], ["Ga", 0.5, 0.0, 0.45], ["Ga", 0.6667, 0.3333, 0.45], ["Ga", 0.8333, 0.6667, 0.45], ["Ga", 0.8333, 0.1667, 0.45], ["N", 0.1667, 0.6667, 0.4374], ["N", 0.3333, 1.0, 0.4374], ["N", 0.1667, 0.1667, 0.4374], ["N", 0.3333, 0.5, 0.4374], ["N", 0.5, 0.8333, 0.4374], ["N", 0.5, 0.3333, 0.4374], ["N", 0.6667, 0.6667, 0.4374], ["N", 0.8333, 1.0, 0.4374], ["N", 0.6667, 0.1667, 0.4374], ["N", 0.8333, 0.5, 0.4374], ["N", 0.0, 0.8333, 0.4374], ["N", 1.0, 0.3333, 0.4374], ["Ga", 0.1667, 0.6667, 0.3989], ["Ga", 0.3333, 1.0, 0.3989], ["Ga", 0.1667, 0.1667, 0.3989], ["Ga", 0.3333, 0.5, 0.3989], ["Ga", 0.5, 0.8333, 0.3989], ["Ga", 0.5, 0.3333, 0.3989], ["Ga", 0.6667, 0.6667, 0.3989], ["Ga", 0.8333, 1.0, 0.3989], ["Ga", 0.6667, 0.1667, 0.3989], ["Ga", 0.8333, 0.5, 0.3989], ["Ga", 0.0, 0.8333, 0.3989], ["Ga", 1.0, 0.3333, 0.3989], ["N", 0.0, 0.5, 0.3863], ["N", 0.1667, 0.8333, 0.3863], ["N", 0.0, 0.0, 0.3863], ["N", 0.1667, 0.3333, 0.3863], ["N", 0.3333, 0.6667, 0.3863], ["N", 0.3333, 0.1667, 0.3863], ["N", 0.5, 0.5, 0.3863], ["N", 0.6667, 0.8333, 0.3863], ["N", 0.5, 0.0, 0.3863], ["N", 0.6667, 0.3333, 0.3863], ["N", 0.8333, 0.6667, 0.3863], ["N", 0.8333, 0.1667, 0.3863], ["Ga", 0.0, 0.5, 0.3478], ["Ga", 0.1667, 0.8333, 0.3478], ["Ga", 0.0, 0.0, 0.3478], ["Ga", 0.1667, 0.3333, 0.3478], ["Ga", 0.3333, 0.6667, 0.3478], ["Ga", 0.3333, 0.1667, 0.3478], ["Ga", 0.5, 0.5, 0.3478], ["Ga", 0.6667, 0.8333, 0.3478], ["Ga", 0.5, 0.0, 0.3478], ["Ga", 0.6667, 0.3333, 0.3478], ["Ga", 0.8333, 0.6667, 0.3478], ["Ga", 0.8333, 0.1667, 0.3478], ["N", 0.1667, 0.6667, 0.3352], ["N", 0.3333, 1.0, 0.3352], ["N", 0.1667, 0.1667, 0.3352], ["N", 0.3333, 0.5, 0.3352], ["N", 0.5, 0.8333, 0.3352], ["N", 0.5, 0.3333, 0.3352], ["N", 0.6667, 0.6667, 0.3352], ["N", 0.8333, 1.0, 0.3352], ["N", 0.6667, 0.1667, 0.3352], ["N", 0.8333, 0.5, 0.3352], ["N", 0.0, 0.8333, 0.3352], ["N", 1.0, 0.3333, 0.3352], ["H", 0.3333, 1.0, 0.3151], ["H", 0.1667, 0.1667, 0.3151], ["H", 0.3333, 0.5, 0.3151], ["H", 0.5, 0.8333, 0.3151], ["H", 0.6667, 0.6667, 0.3151], ["H", 0.6667, 0.1667, 0.3151], ["H", 0.8333, 0.5, 0.3151], ["H", 0.0, 0.8333, 0.3151], ["H", 1.0, 0.3333, 0.3151], ["Ga", 0.0039, 0.5004, 0.9997], ["Ga", 0.1662, 0.8272, 0.9997], ["Ga", 0.0033, 0.9978, 0.9996], ["Ga", 0.1678, 0.3327, 0.009], ["Ga", 0.3385, 0.6653, 0.9986], ["Ga", 0.3413, 0.1793, 0.999], ["Ga", 0.5099, 0.5085, 0.999], ["Ga", 0.6774, 0.8426, 0.9989], ["Ga", 0.4995, 0.0028, 0.9969], ["Ga", 0.6739, 0.3363, 0.0072], ["Ga", 0.8272, 0.6587, 0.9984], ["Ga", 0.8427, 0.1687, 0.9982], ["N", 0.1722, 0.6653, 0.0127], ["N", 0.3323, 0.0036, 0.0111], ["N", 0.1696, 0.1655, 0.0135], ["N", 0.3375, 0.5, 0.0132], ["N", 0.5033, 0.837, 0.0105], ["N", 0.5083, 0.3404, 0.0132], ["N", 0.6709, 0.6742, 0.013], ["N", 0.8418, 0.006, 0.0132], ["N", 0.6718, 0.1658, 0.0114], ["N", 0.841, 0.5009, 0.0141], ["N", 0.9984, 0.8275, 0.0116], ["N", 0.0013, 0.3348, 0.0137], ["Ga", 0.1678, 0.6667, 0.0509], ["Ga", 0.3332, 0.0, 0.05], ["Ga", 0.1665, 0.1636, 0.0521], ["Ga", 0.3364, 0.503, 0.0519], ["Ga", 0.5009, 0.8341, 0.0499], ["Ga", 0.4993, 0.3344, 0.0518], ["Ga", 0.668, 0.6685, 0.0508], ["Ga", 0.8344, 0.0004, 0.0509], ["Ga", 0.667, 0.1639, 0.0511], ["Ga", 0.8361, 0.5026, 0.0522], ["Ga", 0.9995, 0.832, 0.0503], ["Ga", 0.9974, 0.3334, 0.0521], ["N", 0.0, 0.5, 0.0637], ["N", 0.1667, 0.8333, 0.0637], ["N", 0.0, 0.0, 0.0637], ["N", 0.1667, 0.3333, 0.0637], ["N", 0.3333, 0.6667, 0.0637], ["N", 0.3333, 0.1667, 0.0637], ["N", 0.5, 0.5, 0.0637], ["N", 0.6667, 0.8333, 0.0637], ["N", 0.5, 0.0, 0.0637], ["N", 0.6667, 0.3333, 0.0637], ["N", 0.8333, 0.6667, 0.0637], ["N", 0.8333, 0.1667, 0.0637], ["Ga", 0.0, 0.5, 0.1022], ["Ga", 0.1667, 0.8333, 0.1022], ["Ga", 0.0, 0.0, 0.1022], ["Ga", 0.1667, 0.3333, 0.1022], ["Ga", 0.3333, 0.6667, 0.1022], ["Ga", 0.3333, 0.1667, 0.1022], ["Ga", 0.5, 0.5, 0.1022], ["Ga", 0.6667, 0.8333, 0.1022], ["Ga", 0.5, 0.0, 0.1022], ["Ga", 0.6667, 0.3333, 0.1022], ["Ga", 0.8333, 0.6667, 0.1022], ["Ga", 0.8333, 0.1667, 0.1022], ["N", 0.1667, 0.6667, 0.1148], ["N", 0.3333, 1.0, 0.1148], ["N", 0.1667, 0.1667, 0.1148], ["N", 0.3333, 0.5, 0.1148], ["N", 0.5, 0.8333, 0.1148], ["N", 0.5, 0.3333, 0.1148], ["N", 0.6667, 0.6667, 0.1148], ["N", 0.8333, 1.0, 0.1148], ["N", 0.6667, 0.1667, 0.1148], ["N", 0.8333, 0.5, 0.1148], ["N", 0.0, 0.8333, 0.1148], ["N", 1.0, 0.3333, 0.1148], ["Ga", 0.1667, 0.6667, 0.1534], ["Ga", 0.3333, 1.0, 0.1534], ["Ga", 0.1667, 0.1667, 0.1534], ["Ga", 0.3333, 0.5, 0.1534], ["Ga", 0.5, 0.8333, 0.1534], ["Ga", 0.5, 0.3333, 0.1534], ["Ga", 0.6667, 0.6667, 0.1534], ["Ga", 0.8333, 1.0, 0.1534], ["Ga", 0.6667, 0.1667, 0.1534], ["Ga", 0.8333, 0.5, 0.1534], ["Ga", 0.0, 0.8333, 0.1534], ["Ga", 1.0, 0.3333, 0.1534], ["N", 0.0, 0.5, 0.166], ["N", 0.1667, 0.8333, 0.166], ["N", 0.0, 0.0, 0.166], ["N", 0.1667, 0.3333, 0.166], ["N", 0.3333, 0.6667, 0.166], ["N", 0.3333, 0.1667, 0.166], ["N", 0.5, 0.5, 0.166], ["N", 0.6667, 0.8333, 0.166], ["N", 0.5, 0.0, 0.166], ["N", 0.6667, 0.3333, 0.166], ["N", 0.8333, 0.6667, 0.166], ["N", 0.8333, 0.1667, 0.166], ["Ga", 0.0, 0.5, 0.2045], ["Ga", 0.1667, 0.8333, 0.2045], ["Ga", 0.0, 0.0, 0.2045], ["Ga", 0.1667, 0.3333, 0.2045], ["Ga", 0.3333, 0.6667, 0.2045], ["Ga", 0.3333, 0.1667, 0.2045], ["Ga", 0.5, 0.5, 0.2045], ["Ga", 0.6667, 0.8333, 0.2045], ["Ga", 0.5, 0.0, 0.2045], ["Ga", 0.6667, 0.3333, 0.2045], ["Ga", 0.8333, 0.6667, 0.2045], ["Ga", 0.8333, 0.1667, 0.2045], ["N", 0.1667, 0.6667, 0.2171], ["N", 0.3333, 1.0, 0.2171], ["N", 0.1667, 0.1667, 0.2171], ["N", 0.3333, 0.5, 0.2171], ["N", 0.5, 0.8333, 0.2171], ["N", 0.5, 0.3333, 0.2171], ["N", 0.6667, 0.6667, 0.2171], ["N", 0.8333, 1.0, 0.2171], ["N", 0.6667, 0.1667, 0.2171], ["N", 0.8333, 0.5, 0.2171], ["N", 0.0, 0.8333, 0.2171], ["N", 1.0, 0.3333, 0.2171], ["H", 0.3333, 1.0, 0.2372], ["H", 0.1667, 0.1667, 0.2372], ["H", 0.3333, 0.5, 0.2372], ["H", 0.5, 0.8333, 0.2372], ["H", 0.6667, 0.6667, 0.2372], ["H", 0.6667, 0.1667, 0.2372], ["H", 0.8333, 0.5, 0.2372], ["H", 0.0, 0.8333, 0.2372], ["H", 1.0, 0.3333, 0.2372], ["Sr", 0.1396, 0.2086, 0.6562], ["O", 0.0413, 0.961, 0.6779], ["O", 0.1279, 0.6129, 0.9148], ["Sr", 0.3373, 0.8607, 0.6149], ["Sr", 0.0305, 0.3357, 0.7758], ["O", 0.2493, 0.907, 0.8625], ["O", 0.2649, 0.7947, 0.7639], ["O", 0.0194, 0.0052, 0.9635], ["O", 0.0205, 0.2581, 0.6883], ["O", 0.9749, 0.898, 0.8607], ["Sr", 0.3351, 0.3892, 0.8698], ["Ga", 0.1654, 0.5297, 0.6103], ["O", 0.5483, 0.8827, 0.9138], ["O", 0.0084, 0.4936, 0.9639], ["Sr", 0.936, 0.681, 0.9325], ["O", 0.5165, 0.5504, 0.8427], ["Ga", 0.7362, 0.0179, 0.6544], ["O", 0.9961, 0.1519, 0.5737], ["Sr", 0.0345, 0.9473, 0.6041], ["O", 0.4998, 0.5254, 0.9645], ["O", 0.7836, 0.2044, 0.6512], ["O", 0.6688, 0.1856, 0.8276], ["Sr", 0.6564, 0.3372, 0.7468], ["Ga", 0.1676, 0.3528, 0.7111], ["O", 0.3149, 0.6398, 0.8534], ["Ga", 0.1704, 0.6434, 0.9502], ["O", 0.7199, 0.8966, 0.7466], ["Sr", 0.6687, 0.0395, 0.7175], ["O", 0.3803, 0.0095, 0.9102], ["O", 0.7148, 0.8872, 0.9639], ["Sr", 0.7287, 0.6489, 0.8726], ["O", 0.2943, 0.4936, 0.7758], ["Ga", 0.8538, 0.8531, 0.6594], ["O", 0.1031, 0.2361, 0.7405], ["Sr", 0.6722, 0.3133, 0.8725], ["Sr", 0.0114, 0.4446, 0.6673], ["O", 0.8042, 0.5229, 0.8478], ["O", 0.7945, 0.7367, 0.7882], ["O", 0.9671, 0.7839, 0.6395], ["Sr", 0.786, 0.5723, 0.618], ["O", 0.694, 0.682, 0.6522], ["O", 0.8657, 0.991, 0.6334], ["O", 0.5498, 0.9146, 0.6443], ["Ga", 0.8789, 0.0282, 0.9486], ["O", 0.5318, 0.3506, 0.7849], ["O", 0.1743, 0.038, 0.8147], ["Sr", 0.0553, 0.6473, 0.7315], ["O", 0.4854, 0.0397, 0.9625], ["O", 0.4193, 0.9097, 0.7148], ["O", 0.8194, 0.7497, 0.5873], ["Sr", 0.4146, 0.6775, 0.7445], ["O", 0.7684, 0.9397, 0.684], ["Ga", 0.756, 0.7455, 0.752], ["O", 0.7753, 0.5851, 0.9659], ["O", 0.4203, 0.2242, 0.8639], ["Sr", 0.2357, 0.0196, 0.9442], ["O", 0.5236, 0.5042, 0.5905], ["Sr", 0.5387, 0.5651, 0.7955], ["Sr", 0.8642, 0.9214, 0.822], ["Ga", 0.8647, 0.263, 0.831], ["O", 0.4496, 0.4741, 0.9097], ["O", 0.5702, 0.2663, 0.6988], ["Sr", 0.3324, 0.781, 0.8906], ["O", 0.3493, 0.233, 0.9649], ["Sr", 0.8437, 0.5339, 0.803], ["Sr", 0.5514, 0.1634, 0.6551], ["Sr", 0.9538, 0.0091, 0.7185], ["O", 0.081, 0.6909, 0.6856], ["O", 0.8861, 0.1867, 0.9631], ["O", 0.6741, 0.1868, 0.9141], ["O", 0.2262, 0.5433, 0.7106], ["Ga", 0.4894, 0.3312, 0.6037], ["O", 0.3287, 0.1812, 0.5903], ["Ga", 0.312, 0.0672, 0.8827], ["Sr", 0.5529, 0.4732, 0.6835], ["Sr", 0.735, 0.0405, 0.8833], ["O", 0.5222, 0.3513, 0.6393], ["O", 0.3204, 0.6351, 0.9624], ["O", 0.629, 0.9505, 0.5787], ["Sr", 0.9076, 0.3438, 0.9241], ["Sr", 0.3339, 0.7555, 0.6777], ["Ga", 0.1186, 0.8958, 0.8391], ["O", 0.0714, 0.7411, 0.8182], ["Ga", 0.3856, 0.9647, 0.7478], ["O", 0.846, 0.8107, 0.911], ["O", 0.6523, 0.3269, 0.5913], ["Ga", 0.9836, 0.9696, 0.8956], ["O", 0.5004, 0.7683, 0.8067], ["O", 0.3275, 0.6515, 0.5902], ["O", 0.9984, 0.438, 0.8173], ["Sr", 0.8768, 0.2226, 0.6074], ["O", 0.2913, 0.9572, 0.658], ["Sr", 0.2417, 0.6549, 0.8062], ["O", 0.2886, 0.0622, 0.7466], ["O", 0.1045, 0.3613, 0.6277], ["Ga", 0.4987, 0.7102, 0.8416], ["Ga", 0.5381, 0.0281, 0.9291], ["O", 0.3066, 0.3166, 0.6967], ["O", 0.9246, 0.0873, 0.9133], ["Sr", 0.5985, 0.7472, 0.6126], ["Sr", 0.5913, 0.3918, 0.939], ["O", 0.9314, 0.7935, 0.7382], ["Sr", 0.0978, 0.8875, 0.7771], ["O", 0.5901, 0.5832, 0.7408], ["O", 0.7845, 0.4874, 0.9074], ["O", 0.5687, 0.0851, 0.7578], ["Sr", 0.6483, 0.0057, 0.7933], ["O", 0.1596, 0.8431, 0.5882], ["O", 0.8879, 0.1391, 0.809], ["O", 0.173, 0.0828, 0.9008], ["O", 0.1553, 0.7938, 0.9634], ["O", 0.0005, 0.4742, 0.5901], ["Sr", 0.0208, 0.5543, 0.8609], ["Sr", 0.3205, 0.0965, 0.7004], ["Sr", 0.4435, 0.1765, 0.8174], ["Sr", 0.3414, 0.3152, 0.7546], ["O", 0.1973, 0.6439, 0.6386], ["O", 0.8984, 0.447, 0.7568], ["Sr", 0.5972, 0.7111, 0.9325], ["Ga", 0.1011, 0.8345, 0.6651], ["O", 0.8941, 0.2897, 0.8675], ["Sr", 0.2869, 0.3961, 0.9449], ["O", 0.6689, 0.8448, 0.8547]]}, "structure_after_r2scan": {"lattice_angstrom": [[9.567, 5.524, 0.0], [-9.567, 5.524, 0.0], [0.0, 0.0, 50.803]], "sites_fractional": [["Ga", 0.9973, 0.5028, 0.554], ["Ga", 0.1671, 0.8354, 0.5534], ["Ga", 0.9977, 0.0138, 0.5474], ["Ga", 0.1492, 0.312, 0.5513], ["Ga", 0.3227, 0.6561, 0.5537], ["Ga", 0.3378, 0.1647, 0.5537], ["Ga", 0.4976, 0.4983, 0.5542], ["Ga", 0.657, 0.8409, 0.5507], ["Ga", 0.5177, 0.9921, 0.5522], ["Ga", 0.6671, 0.3358, 0.5546], ["Ga", 0.8279, 0.6832, 0.5541], ["Ga", 0.843, 0.161, 0.5477], ["N", 0.1622, 0.6656, 0.5403], ["N", 0.3457, 0.0005, 0.5417], ["N", 0.1761, 0.1651, 0.5376], ["N", 0.3227, 0.4872, 0.542], ["N", 0.4834, 0.8174, 0.5375], ["N", 0.5016, 0.3338, 0.5403], ["N", 0.6565, 0.6696, 0.54], ["N", 0.8243, 0.9913, 0.5358], ["N", 0.6747, 0.1703, 0.5408], ["N", 0.8315, 0.5093, 0.5422], ["N", 0.0006, 0.8423, 0.54], ["N", 0.9988, 0.3381, 0.5384], ["Ga", 0.1665, 0.6666, 0.5019], ["Ga", 0.3352, 0.0002, 0.5024], ["Ga", 0.1696, 0.1676, 0.5], ["Ga", 0.3327, 0.4988, 0.5024], ["Ga", 0.4973, 0.831, 0.5003], ["Ga", 0.5001, 0.3336, 0.502], ["Ga", 0.6651, 0.6667, 0.5017], ["Ga", 0.8316, 0.998, 0.4986], ["Ga", 0.6667, 0.1679, 0.5014], ["Ga", 0.8332, 0.5016, 0.5027], ["Ga", 0.0, 0.8333, 0.5015], ["Ga", 0.001, 0.3358, 0.5004], ["N", 0.0, 0.5, 0.4886], ["N", 0.1667, 0.8333, 0.4886], ["N", 0.0, 0.0, 0.4886], ["N", 0.1667, 0.3333, 0.4886], ["N", 0.3333, 0.6667, 0.4886], ["N", 0.3333, 0.1667, 0.4886], ["N", 0.5, 0.5, 0.4886], ["N", 0.6667, 0.8333, 0.4886], ["N", 0.5, 0.0, 0.4886], ["N", 0.6667, 0.3333, 0.4886], ["N", 0.8333, 0.6667, 0.4886], ["N", 0.8333, 0.1667, 0.4886], ["Ga", 0.0, 0.5, 0.45], ["Ga", 0.1667, 0.8333, 0.45], ["Ga", 0.0, 0.0, 0.45], ["Ga", 0.1667, 0.3333, 0.45], ["Ga", 0.3333, 0.6667, 0.45], ["Ga", 0.3333, 0.1667, 0.45], ["Ga", 0.5, 0.5, 0.45], ["Ga", 0.6667, 0.8333, 0.45], ["Ga", 0.5, 0.0, 0.45], ["Ga", 0.6667, 0.3333, 0.45], ["Ga", 0.8333, 0.6667, 0.45], ["Ga", 0.8333, 0.1667, 0.45], ["N", 0.1667, 0.6667, 0.4374], ["N", 0.3333, 1.0, 0.4374], ["N", 0.1667, 0.1667, 0.4374], ["N", 0.3333, 0.5, 0.4374], ["N", 0.5, 0.8333, 0.4374], ["N", 0.5, 0.3333, 0.4374], ["N", 0.6667, 0.6667, 0.4374], ["N", 0.8333, 1.0, 0.4374], ["N", 0.6667, 0.1667, 0.4374], ["N", 0.8333, 0.5, 0.4374], ["N", 0.0, 0.8333, 0.4374], ["N", 1.0, 0.3333, 0.4374], ["Ga", 0.1667, 0.6667, 0.3989], ["Ga", 0.3333, 1.0, 0.3989], ["Ga", 0.1667, 0.1667, 0.3989], ["Ga", 0.3333, 0.5, 0.3989], ["Ga", 0.5, 0.8333, 0.3989], ["Ga", 0.5, 0.3333, 0.3989], ["Ga", 0.6667, 0.6667, 0.3989], ["Ga", 0.8333, 1.0, 0.3989], ["Ga", 0.6667, 0.1667, 0.3989], ["Ga", 0.8333, 0.5, 0.3989], ["Ga", 0.0, 0.8333, 0.3989], ["Ga", 1.0, 0.3333, 0.3989], ["N", 0.0, 0.5, 0.3863], ["N", 0.1667, 0.8333, 0.3863], ["N", 0.0, 0.0, 0.3863], ["N", 0.1667, 0.3333, 0.3863], ["N", 0.3333, 0.6667, 0.3863], ["N", 0.3333, 0.1667, 0.3863], ["N", 0.5, 0.5, 0.3863], ["N", 0.6667, 0.8333, 0.3863], ["N", 0.5, 0.0, 0.3863], ["N", 0.6667, 0.3333, 0.3863], ["N", 0.8333, 0.6667, 0.3863], ["N", 0.8333, 0.1667, 0.3863], ["Ga", 0.0, 0.5, 0.3478], ["Ga", 0.1667, 0.8333, 0.3478], ["Ga", 0.0, 0.0, 0.3478], ["Ga", 0.1667, 0.3333, 0.3478], ["Ga", 0.3333, 0.6667, 0.3478], ["Ga", 0.3333, 0.1667, 0.3478], ["Ga", 0.5, 0.5, 0.3478], ["Ga", 0.6667, 0.8333, 0.3478], ["Ga", 0.5, 0.0, 0.3478], ["Ga", 0.6667, 0.3333, 0.3478], ["Ga", 0.8333, 0.6667, 0.3478], ["Ga", 0.8333, 0.1667, 0.3478], ["N", 0.1667, 0.6667, 0.3352], ["N", 0.3333, 1.0, 0.3352], ["N", 0.1667, 0.1667, 0.3352], ["N", 0.3333, 0.5, 0.3352], ["N", 0.5, 0.8333, 0.3352], ["N", 0.5, 0.3333, 0.3352], ["N", 0.6667, 0.6667, 0.3352], ["N", 0.8333, 1.0, 0.3352], ["N", 0.6667, 0.1667, 0.3352], ["N", 0.8333, 0.5, 0.3352], ["N", 0.0, 0.8333, 0.3352], ["N", 1.0, 0.3333, 0.3352], ["H", 0.3333, 1.0, 0.3151], ["H", 0.1667, 0.1667, 0.3151], ["H", 0.3333, 0.5, 0.3151], ["H", 0.5, 0.8333, 0.3151], ["H", 0.6667, 0.6667, 0.3151], ["H", 0.6667, 0.1667, 0.3151], ["H", 0.8333, 0.5, 0.3151], ["H", 0.0, 0.8333, 0.3151], ["H", 1.0, 0.3333, 0.3151], ["Ga", 0.0065, 0.5004, 0.0], ["Ga", 0.1646, 0.8276, 0.9999], ["Ga", 0.9997, 0.9986, 0.9995], ["Ga", 0.1669, 0.331, 0.0093], ["Ga", 0.3383, 0.6683, 0.9982], ["Ga", 0.3412, 0.1787, 0.9992], ["Ga", 0.5065, 0.5048, 0.9984], ["Ga", 0.6757, 0.8408, 0.9986], ["Ga", 0.5, 0.0074, 0.9967], ["Ga", 0.6818, 0.3566, 0.0001], ["Ga", 0.8226, 0.6468, 0.0012], ["Ga", 0.8378, 0.1691, 0.998], ["N", 0.1736, 0.667, 0.0127], ["N", 0.3307, 0.0027, 0.0113], ["N", 0.168, 0.1638, 0.0137], ["N", 0.3357, 0.5013, 0.0127], ["N", 0.5041, 0.8391, 0.0103], ["N", 0.5079, 0.3405, 0.0129], ["N", 0.6692, 0.6712, 0.0126], ["N", 0.8381, 0.0056, 0.013], ["N", 0.671, 0.176, 0.0097], ["N", 0.8492, 0.5021, 0.0161], ["N", 0.9941, 0.826, 0.0112], ["N", 0.0004, 0.3327, 0.0134], ["Ga", 0.1675, 0.6666, 0.0508], ["Ga", 0.3333, 0.0003, 0.05], ["Ga", 0.1666, 0.1633, 0.0521], ["Ga", 0.3367, 0.5034, 0.0516], ["Ga", 0.5008, 0.8348, 0.0497], ["Ga", 0.5013, 0.3345, 0.0509], ["Ga", 0.6671, 0.668, 0.0508], ["Ga", 0.8337, 0.0007, 0.0507], ["Ga", 0.667, 0.1681, 0.0495], ["Ga", 0.8349, 0.5001, 0.0528], ["Ga", 0.9988, 0.8316, 0.0503], ["Ga", 0.9968, 0.3332, 0.0519], ["N", 0.0, 0.5, 0.0637], ["N", 0.1667, 0.8333, 0.0637], ["N", 0.0, 0.0, 0.0637], ["N", 0.1667, 0.3333, 0.0637], ["N", 0.3333, 0.6667, 0.0637], ["N", 0.3333, 0.1667, 0.0637], ["N", 0.5, 0.5, 0.0637], ["N", 0.6667, 0.8333, 0.0637], ["N", 0.5, 0.0, 0.0637], ["N", 0.6667, 0.3333, 0.0637], ["N", 0.8333, 0.6667, 0.0637], ["N", 0.8333, 0.1667, 0.0637], ["Ga", 0.0, 0.5, 0.1022], ["Ga", 0.1667, 0.8333, 0.1022], ["Ga", 0.0, 0.0, 0.1022], ["Ga", 0.1667, 0.3333, 0.1022], ["Ga", 0.3333, 0.6667, 0.1022], ["Ga", 0.3333, 0.1667, 0.1022], ["Ga", 0.5, 0.5, 0.1022], ["Ga", 0.6667, 0.8333, 0.1022], ["Ga", 0.5, 0.0, 0.1022], ["Ga", 0.6667, 0.3333, 0.1022], ["Ga", 0.8333, 0.6667, 0.1022], ["Ga", 0.8333, 0.1667, 0.1022], ["N", 0.1667, 0.6667, 0.1148], ["N", 0.3333, 1.0, 0.1148], ["N", 0.1667, 0.1667, 0.1148], ["N", 0.3333, 0.5, 0.1148], ["N", 0.5, 0.8333, 0.1148], ["N", 0.5, 0.3333, 0.1148], ["N", 0.6667, 0.6667, 0.1148], ["N", 0.8333, 1.0, 0.1148], ["N", 0.6667, 0.1667, 0.1148], ["N", 0.8333, 0.5, 0.1148], ["N", 0.0, 0.8333, 0.1148], ["N", 1.0, 0.3333, 0.1148], ["Ga", 0.1667, 0.6667, 0.1534], ["Ga", 0.3333, 1.0, 0.1534], ["Ga", 0.1667, 0.1667, 0.1534], ["Ga", 0.3333, 0.5, 0.1534], ["Ga", 0.5, 0.8333, 0.1534], ["Ga", 0.5, 0.3333, 0.1534], ["Ga", 0.6667, 0.6667, 0.1534], ["Ga", 0.8333, 1.0, 0.1534], ["Ga", 0.6667, 0.1667, 0.1534], ["Ga", 0.8333, 0.5, 0.1534], ["Ga", 0.0, 0.8333, 0.1534], ["Ga", 1.0, 0.3333, 0.1534], ["N", 0.0, 0.5, 0.166], ["N", 0.1667, 0.8333, 0.166], ["N", 0.0, 0.0, 0.166], ["N", 0.1667, 0.3333, 0.166], ["N", 0.3333, 0.6667, 0.166], ["N", 0.3333, 0.1667, 0.166], ["N", 0.5, 0.5, 0.166], ["N", 0.6667, 0.8333, 0.166], ["N", 0.5, 0.0, 0.166], ["N", 0.6667, 0.3333, 0.166], ["N", 0.8333, 0.6667, 0.166], ["N", 0.8333, 0.1667, 0.166], ["Ga", 0.0, 0.5, 0.2045], ["Ga", 0.1667, 0.8333, 0.2045], ["Ga", 0.0, 0.0, 0.2045], ["Ga", 0.1667, 0.3333, 0.2045], ["Ga", 0.3333, 0.6667, 0.2045], ["Ga", 0.3333, 0.1667, 0.2045], ["Ga", 0.5, 0.5, 0.2045], ["Ga", 0.6667, 0.8333, 0.2045], ["Ga", 0.5, 0.0, 0.2045], ["Ga", 0.6667, 0.3333, 0.2045], ["Ga", 0.8333, 0.6667, 0.2045], ["Ga", 0.8333, 0.1667, 0.2045], ["N", 0.1667, 0.6667, 0.2171], ["N", 0.3333, 1.0, 0.2171], ["N", 0.1667, 0.1667, 0.2171], ["N", 0.3333, 0.5, 0.2171], ["N", 0.5, 0.8333, 0.2171], ["N", 0.5, 0.3333, 0.2171], ["N", 0.6667, 0.6667, 0.2171], ["N", 0.8333, 1.0, 0.2171], ["N", 0.6667, 0.1667, 0.2171], ["N", 0.8333, 0.5, 0.2171], ["N", 0.0, 0.8333, 0.2171], ["N", 1.0, 0.3333, 0.2171], ["H", 0.3333, 1.0, 0.2372], ["H", 0.1667, 0.1667, 0.2372], ["H", 0.3333, 0.5, 0.2372], ["H", 0.5, 0.8333, 0.2372], ["H", 0.6667, 0.6667, 0.2372], ["H", 0.6667, 0.1667, 0.2372], ["H", 0.8333, 0.5, 0.2372], ["H", 0.0, 0.8333, 0.2372], ["H", 1.0, 0.3333, 0.2372], ["Sr", 0.1144, 0.1925, 0.6558], ["O", 0.0209, 0.9479, 0.6792], ["O", 0.1141, 0.629, 0.9146], ["Sr", 0.3258, 0.8575, 0.6164], ["Sr", 0.0062, 0.3383, 0.7745], ["O", 0.2673, 0.9495, 0.8591], ["O", 0.2389, 0.7786, 0.764], ["O", 0.0121, 0.0097, 0.9636], ["O", 0.0069, 0.2509, 0.6888], ["O", 0.9733, 0.9071, 0.8611], ["Sr", 0.3243, 0.4121, 0.8687], ["Ga", 0.1607, 0.5255, 0.6105], ["O", 0.5317, 0.8921, 0.9115], ["O", 0.0111, 0.491, 0.9639], ["Sr", 0.9021, 0.6599, 0.9368], ["O", 0.5183, 0.5689, 0.8439], ["Ga", 0.7251, 0.0173, 0.6552], ["O", 0.9951, 0.1504, 0.5743], ["Sr", 0.0234, 0.9397, 0.6046], ["O", 0.4947, 0.5247, 0.9639], ["O", 0.7738, 0.2036, 0.6512], ["O", 0.6604, 0.1811, 0.8307], ["Sr", 0.6233, 0.3317, 0.7483], ["Ga", 0.1628, 0.3448, 0.7102], ["O", 0.3125, 0.6525, 0.854], ["Ga", 0.1646, 0.6482, 0.9494], ["O", 0.7256, 0.9163, 0.7497], ["Sr", 0.6505, 0.0361, 0.7197], ["O", 0.3752, 0.0328, 0.9099], ["O", 0.7087, 0.8689, 0.9631], ["Sr", 0.7314, 0.6633, 0.8729], ["O", 0.2699, 0.4799, 0.7793], ["Ga", 0.8378, 0.847, 0.6605], ["O", 0.0941, 0.2367, 0.7405], ["Sr", 0.6642, 0.3233, 0.873], ["Sr", 0.0032, 0.4383, 0.6673], ["O", 0.7972, 0.5285, 0.8485], ["O", 0.7928, 0.7443, 0.7902], ["O", 0.9525, 0.7776, 0.6398], ["Sr", 0.771, 0.5666, 0.6191], ["O", 0.6777, 0.6784, 0.6527], ["O", 0.8527, 0.9865, 0.6343], ["O", 0.5394, 0.9147, 0.6445], ["Ga", 0.865, 0.0187, 0.9478], ["O", 0.5096, 0.3416, 0.7881], ["O", 0.1566, 0.0438, 0.8125], ["Sr", 0.0255, 0.6443, 0.7314], ["O", 0.4703, 0.0277, 0.9621], ["O", 0.4021, 0.9031, 0.7161], ["O", 0.8141, 0.7449, 0.5872], ["Sr", 0.388, 0.6568, 0.7464], ["O", 0.7527, 0.9374, 0.6848], ["Ga", 0.7493, 0.7571, 0.7545], ["O", 0.7365, 0.5028, 0.9726], ["O", 0.4163, 0.2512, 0.8644], ["Sr", 0.2167, 0.0129, 0.9438], ["O", 0.519, 0.5008, 0.5905], ["Sr", 0.5293, 0.5648, 0.7962], ["Sr", 0.8688, 0.9382, 0.8218], ["Ga", 0.858, 0.2684, 0.8316], ["O", 0.4118, 0.4726, 0.911], ["O", 0.5525, 0.2592, 0.6992], ["Sr", 0.3165, 0.8004, 0.8886], ["O", 0.3379, 0.2261, 0.965], ["Sr", 0.8303, 0.5365, 0.8037], ["Sr", 0.5386, 0.1582, 0.6559], ["Sr", 0.9399, 0.0104, 0.719], ["O", 0.0636, 0.6797, 0.6856], ["O", 0.8704, 0.1769, 0.9625], ["O", 0.6667, 0.1982, 0.9149], ["O", 0.2242, 0.5351, 0.7097], ["Ga", 0.4865, 0.3277, 0.6033], ["O", 0.3275, 0.1774, 0.5901], ["Ga", 0.3069, 0.0936, 0.8828], ["Sr", 0.5325, 0.4617, 0.6819], ["Sr", 0.7213, 0.0503, 0.8815], ["O", 0.5254, 0.3524, 0.6386], ["O", 0.3185, 0.6438, 0.9615], ["O", 0.6287, 0.9497, 0.579], ["Sr", 0.9006, 0.335, 0.9244], ["Sr", 0.3203, 0.7487, 0.679], ["Ga", 0.1147, 0.9086, 0.8387], ["O", 0.0667, 0.7459, 0.8208], ["Ga", 0.3647, 0.9519, 0.7493], ["O", 0.8543, 0.8147, 0.9129], ["O", 0.6502, 0.3249, 0.5909], ["Ga", 0.9763, 0.975, 0.896], ["O", 0.4841, 0.7653, 0.8056], ["O", 0.3238, 0.6501, 0.5905], ["O", 0.9842, 0.4426, 0.8172], ["Sr", 0.8661, 0.2185, 0.6074], ["O", 0.2743, 0.9502, 0.6589], ["Sr", 0.228, 0.6496, 0.807], ["O", 0.2679, 0.0501, 0.7482], ["O", 0.0946, 0.3561, 0.6279], ["Ga", 0.4962, 0.7244, 0.8411], ["Ga", 0.5273, 0.0373, 0.9283], ["O", 0.288, 0.3017, 0.6926], ["O", 0.9039, 0.0828, 0.9127], ["Sr", 0.5873, 0.7477, 0.6132], ["Sr", 0.5574, 0.374, 0.9363], ["O", 0.9189, 0.7958, 0.7391], ["Sr", 0.0782, 0.8726, 0.7779], ["O", 0.5823, 0.5981, 0.7453], ["O", 0.7545, 0.4953, 0.9077], ["O", 0.5458, 0.077, 0.76], ["Sr", 0.6413, 0.0028, 0.794], ["O", 0.1549, 0.8435, 0.5882], ["O", 0.8839, 0.1503, 0.8087], ["O", 0.1637, 0.0961, 0.9014], ["O", 0.138, 0.7888, 0.9639], ["O", 0.9991, 0.471, 0.5896], ["Sr", 0.0125, 0.5596, 0.8609], ["Sr", 0.3031, 0.0896, 0.7019], ["Sr", 0.4346, 0.1658, 0.8206], ["Sr", 0.2808, 0.2655, 0.7681], ["O", 0.1932, 0.6388, 0.639], ["O", 0.8697, 0.4454, 0.7573], ["Sr", 0.5495, 0.7066, 0.9323], ["Ga", 0.0844, 0.8262, 0.6658], ["O", 0.8915, 0.3006, 0.8681], ["Sr", 0.2672, 0.3866, 0.947], ["O", 0.6686, 0.8644, 0.8522]]}, "definitions": "The barrier for holes is the channel's valence edge less the insulator's, and that for electrons is the insulator's conduction edge less the channel's. By our own rule, the glass's valence edge passes over one filled level for every 20 anions, which in oxides usually puts it 0.2 to 0.7 eV under the highest, and with nitrogen can put it further. Its conduction edge passes over up to as many empty levels that are spread over fewer than ten atoms.", "run_times": ["r²SCAN and HSE06 on the channel's crystal (4 atoms): 11 s on 16 vCPUs (Intel Xeon).", "melt, quench and vibrations of the glass with PET-MAD, 6 runs (101 atoms): 929 to 975 s each on 4 vCPUs (Intel Xeon).", "r²SCAN relaxation of the glass in the DFT code, 6 runs (101 atoms): 271 to 948 s each on 16 vCPUs (Intel Xeon).", "levels of the glass in the DFT code, once with HSE06 and twice with dielectric-dependent PBE0, 6 runs (101 atoms): 390 to 1,043 s each on 16 vCPUs (Intel Xeon).", "melt and quench of the insulator on the channel with PET-MAD, 10 runs (291 atoms): 673 to 2,054 s each on 16 vCPUs (AMD EPYC, Intel Xeon).", "r²SCAN relaxation of the stack in the DFT code, 10 runs (381 atoms): 412 to 1,429 s each on 16 vCPUs (AMD EPYC, Intel Xeon)."]}